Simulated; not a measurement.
{"formula": "HfP2S7", "space_group": "Fddd", "property": "spin–orbit splittings at the band edges", "method": {"name": "r²SCAN with spin–orbit coupling", "program": "dft", "known_error": "In our tests on 11 semiconductors with no atom heavier than tellurium, r²SCAN's split-off energies were typically 5% under the measured ones (in Carrier and Wei, arXiv:cond-mat/0403409), while its gaps are usually too narrow, and its spin splittings have had only one test against measurement (Sakano et al., arXiv:1205.3005)."}, "notes": ["The bands, and so the gap, were made self-consistent with spin–orbit coupling, with no atom moved.", "The crystal has an inversion, which with time reversal keeps every level twofold, so no band's spins are split.", "Coordinates of k are in the reciprocal axes of the conventional cell.", "The remaining notes are on the crystal's structure and ground state.", "The gap in r²SCAN+rVV10 is typically 20 to 30% too narrow, by our tests."], "structure": {"origin_choice": 2, "cell": {"a": 8.591, "b": 14.852, "c": 29.758}, "sites": [["Hf", "16g", 0.125, 0.125, 0.0148], ["P", "32h", 0.1289, 0.3167, 0.1821], ["S", "16f", 0.125, 0.401, 0.125], ["S", "32h", 0.0301, 0.2852, 0.4244], ["S", "32h", 0.0763, 0.0037, 0.9481], ["S", "32h", 0.0892, 0.344, 0.7321]], "relaxed_in": "r²SCAN+rVV10", "starting_structure": "a guess, made by putting other elements into another crystal's structure, and relaxing or resizing it with learned potentials"}, "values": {"r²SCAN_gap_without_the_coupling_eV": 2.04, "r²SCAN_gap_with_the_coupling_eV": 2.03, "valence_top_at": "near k = (0.29, 0.29, 0.04)", "conduction_bottom_at": "near k = (0.08, 1, 1)", "valence_spin_splitting_meV": 0, "valence_spin_splitting_coefficient_α_eV_Å": 0, "conduction_spin_splitting_meV": 0, "conduction_spin_splitting_coefficient_α_eV_Å": 0}, "ground_state": {"method": "r²SCAN+rVV10", "program": "dft", "energy_above_hull_meV_per_atom": 0, "magnetic_order": "none"}, "notes_on_the_results": {"notes": ["Without the coupling, neither edge is a threefold level that lies clear of the other bands, so no split-off energy is given."]}, "run_times": {"this_property": ["r²SCAN single point (40 atoms, 15 k-points): 19 s on 4 vCPUs (AMD EPYC).", "r²SCAN single point (40 atoms, 48 k-points): 12 s on 16 vCPUs (AMD EPYC).", "r²SCAN single point with band energies, 3 runs (40 atoms, 15 k-points): from 28 s (bands at 37 k-points) to 33 s (bands at 43 k-points) on 16 vCPUs (AMD EPYC), summing to 91 s.", "r²SCAN+SOC single point with band energies (40 atoms, 15 k-points, with a search for the band edges over many further k-points): 85 s on 16 vCPUs (AMD EPYC).", "Together these used 51 vCPU-minutes."]}}